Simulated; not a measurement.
{"formula": "RhOF", "space_group": "Pmmn", "property": "one free layer's structure and bands, and the energy to peel it off the crystal", "method": {"name": "r²SCAN+rVV10, with HSE06 for the gap that is marked so", "program": "dft", "known_error": "In our tests its exfoliation energies lay within the wide scatter of measurements for three crystals and 35% under the one measurement for a fourth, the gaps of 11 monolayers were on average a fifth narrower than tunnelling spectra give on a substrate (which itself narrows them), and the ionisation energies of three dichalcogenides were within 0.15 eV of the usual values on a substrate, so that with the narrow gaps their affinities came out 0.4 to 0.6 eV too large, while wide-gap BN's ionisation energy was 1.5 eV too small. Those tests were all without HSE06."}, "notes": ["The layer's values leave out spin–orbit coupling.", "The shortest contact between the crystal's layers is F–F.", "The layer was relaxed with about 14 Å of vacuum between its images, keeping its symmetry, and wasn't tested for distortions or unstable vibrations. Its cell is converged to about 0.3% by its stress, with any steps made between relaxations in fixed cells.", "The space group and the ground state are the bulk crystal's, as are the sizes of the errors in the later notes, though their warnings about the method hold for the layer too."], "caution": "Some of these results are doubtful; see the notes after them.", "structure": {"free_layer": {"layer_group_in_its_standard_setting": "pmmn", "cell": {"a": 3.074, "b": 4.017, "gamma": 90.0}, "columns": ["element", "x", "y", "height_Å"], "atoms": [["Rh", 0.75, 0.75, -0.862], ["Rh", 0.25, 0.25, 0.862], ["O", 0.75, 0.25, -0.453], ["O", 0.25, 0.75, 0.453], ["F", 0.25, 0.75, -2.169], ["F", 0.75, 0.25, 2.169]], "relaxed_in": "r²SCAN+rVV10"}, "bulk_crystal": {"origin_choice": 2, "cell": {"a": 3.087, "b": 4.016, "c": 5.502}, "sites": [["Rh", "2a", 0.25, 0.25, 0.157], ["O", "2b", 0.25, 0.75, 0.0806], ["F", "2b", 0.25, 0.75, 0.6058]], "relaxed_in": "r²SCAN+rVV10", "starting_structure": "a calculated one from the Open Quantum Materials Database"}}, "values": {"exfoliation_energy_meV_per_Å2": 30.7, "exfoliation_energy_meV_per_atom": 63, "layer_band_gap_eV": 0.72, "layer_gap_is_direct": true, "layer_valence_top_at": "Γ", "layer_conduction_bottom_at": "Γ", "layer_band_gap_hse06_eV": 2.29, "layer_ionisation_energy_eV": 7.13, "layer_electron_affinity_eV": 6.41, "layer_magnetic_order": "none", "layer_thickness_between_outermost_nuclei_Å": 4.34, "layer_strain_when_freed_percent": {"least": -0.4, "greatest": 0.0}, "layer_spacing_in_the_crystal_Å": 5.5, "shortest_contact_between_layers_Å": 2.79}, "ground_state": {"method": "r²SCAN+rVV10", "program": "dft", "energy_above_hull_meV_per_atom": 65, "magnetic_order": "none"}, "notes_on_the_results": {"notes": ["Where the edges lie is less sure than the gap, since other valleys may come close.", "In HSE06, by the DFT code, at the same positions and without spin–orbit coupling, the layer's gap is 2.29 eV, direct or nearly so. The crystal's gap in HSE06 is 2.11 eV.", "The remaining notes are on the crystal's structure and ground state.", "In our tests on compounds of Rh, Ir, Pd, Pt or Au with oxygen or a halogen, so narrow a gap in r²SCAN+rVV10 was typically 45 to 65% narrower than HSE06's, which may itself be too wide."]}, "run_times": {"this_property": ["r²SCAN+rVV10 single point, 10 runs (6 atoms): from 8 s to 11 s (both of those: 560 k-points) on 4 vCPUs (AMD EPYC), summing to 98 s.", "r²SCAN+rVV10 relaxation in a fixed cell, 4 runs (6 atoms, 80 k-points, cell with vacuum): from 13 s (4 steps) to 15 s (5 steps) on 4 vCPUs (AMD EPYC), summing to 57 s.", "r²SCAN+rVV10 single point with band energies (6 atoms, 80 k-points, bands at 133 k-points, cell with vacuum): 11 s on 16 vCPUs (AMD EPYC).", "r²SCAN+rVV10 single point with band energies (6 atoms, 80 k-points, bands at 8 k-points, cell with vacuum): 11 s on 4 vCPUs (AMD EPYC).", "HSE06 single point with band energies, 2 runs (6 atoms): 16 s (70 k-points, bands at 4 k-points) and 18 s (315 k-points, bands at 7 k-points) on 16 vCPUs (AMD EPYC).", "Together these used 23 vCPU-minutes."]}}